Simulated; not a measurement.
{"formula": "La8CoRh2", "space_group": "C2/m", "property": "relaxed structure and formation energy", "method": {"name": "r²SCAN", "program": "dft", "known_error": "On magnetic metals in our tests, it missed measured formation enthalpies by 0.08 eV per atom and volumes by 2% on average. Its competing phases and elements may have used any of our builds. Put on one zero, their energies agreed within 0.13 meV per atom in nine of ten, but about one magnetic run in fifty ended in another state."}, "notes": ["A learned potential took the relaxation's first steps, and DFT finished it. No distortion of lower symmetry was looked for, except any that an order of spins or orbitals brings, so the crystal may be unstable against one.", "The hull is built from a list of measured and predicted phases of these elements, in the same method. Most of those were relaxed by a learned potential and then loosely by DFT, which in a few left the potential's cell as it was.", "In our tests the cohesive energies of 22 transition metals missed by 0.4 eV per atom on average, and a compound carries its elements' errors in proportion.", "The states at the Fermi level are averaged over about 0.1 eV.", "A label such as La1 counts that element's sites, in the structure's order.", "The formation energy is relative to double hcp La, ferromagnetic fcc Co (lower in r²SCAN than its usual form) and fcc Rh.", "Our list of phases has no other structure of this formula, so none was compared.", "r²SCAN puts the magnetic metals Cr, Fe and Co too low in energy beside many of their compounds, so one that has been made can seem unstable, most of all where that element is among its competing phases. In our tests, the formation energies of CoSb, Co₂P, Zr₂Co, HfCo₂, FeGe, FeSi and Cr₃Si lay about 0.1 to 0.2 eV per atom above measured ones, but those of Pt's alloys with Cr or Fe (CrPt₃, FePt, FePt₃ and Fe₃Pt) lay about as far below."], "caution": "Some of these results are doubtful; see the notes after them.", "structure": {"cell": {"a": 19.444, "b": 3.927, "c": 9.099, "beta": 93.54}, "sites": [["La", "4i", 0.0987, 0, 0.5453], ["La", "4i", 0.154, 0, 0.969], ["La", "4i", 0.2763, 0, 0.6644], ["La", "4i", 0.4901, 0, 0.8068], ["Co", "2a", 0, 0, 0], ["Rh", "4i", 0.3327, 0, 0.2675]], "relaxed_in": "r²SCAN", "before_relaxation": {"source": "a calculated one from the Alexandria database", "space_group": "C2/m", "cell": {"a": 19.118, "b": 3.955, "c": 9.053, "beta": 94.28}, "sites": [["La", "4i", 0.0981, 0, 0.5394], ["La", "4i", 0.154, 0, 0.9705], ["La", "4i", 0.2777, 0, 0.6637], ["La", "4i", 0.4915, 0, 0.8004], ["Co", "2a", 0, 0, 0], ["Rh", "4i", 0.3325, 0, 0.2661]]}}, "values": {"formation_energy_eV_per_atom": -0.317, "energy_above_hull_meV_per_atom": 50, "cohesive_energy_eV_per_atom": 4.59, "band_gap_eV": 0.0, "states_at_fermi_level_per_eV_per_atom": 0.92, "unenhanced_sommerfeld_coefficient_mJ_per_K2_per_mol_of_atoms": 2.16, "density_g_per_cm3": 6.59, "volume_Å3_per_atom": 31.52, "magnetic_order": "ferromagnetic", "kind_of_order_is_decided_in_this_method": false, "net_moment_μB_per_formula_unit": 0.61, "dimensions_of_bonding": 3, "is_polar": false, "nearest_neighbours_Å": {"La–Co": 2.63, "La–Rh": 2.87}, "neighbours": {"La1": "2 Rh at 2.87 Å (86° apart) and 11 La at 3.55 to 4.05 Å", "La2": "2 Rh at 2.94 Å, 1 Co at 3.02 Å and 10 La at 3.76 to 4.07 Å", "La3": "2 Rh at 2.98 Å (82° apart) and 10 La at 3.55 to 4.03 Å [1 more Rh at 3.84 Å]", "La4": "2 Co at 2.63 Å (96° apart), 11 La at 3.51 to 4.07 Å and 1 Rh at 3.55 Å", "Co": "6 La (4 at 2.63 and 2 at 3.02 Å) [octahedron, uneven bonds, angles 84 to 96°]", "Rh": "7 La (6 at 2.87 to 2.98 and 1 at 3.55 Å)"}, "shortest_distances_of_other_pairs_Å": {"Co–Co": 3.93, "Rh–Rh": 3.93}, "lowest_mixture_of_other_formulas": [{"formula": "La7Rh3", "space_group": "P6_3mc", "share_of_atoms": 0.606, "formation_energy_eV_per_atom": -0.572, "structure_is_from": "the Materials Project"}, {"formula": "La4Co", "space_group": "I4_1/amd", "share_of_atoms": 0.353, "formation_energy_eV_per_atom": -0.05, "structure_is_from": "Alexandria"}, {"formula": "LaCo", "space_group": "P6_3/mmc", "share_of_atoms": 0.04, "formation_energy_eV_per_atom": -0.07, "structure_is_from": "our own calculations"}], "energy_above_that_mixture_meV_per_atom": 50}, "notes_on_the_results": {"notes": ["The magnetic order is undecided, since the lowest states are too close to rank with confidence. DFT often gives a metal weak moments that the real one lacks, so this one's may not be real."]}, "run_times": {"relaxation_and_ground_state": ["The learned potential PET-OMat, first guess at the structure, which DFT may not use (11 atoms): 9 s on 4 vCPUs (AMD EPYC).", "r²SCAN single point, 2 runs (11 atoms): 23 s (108 k-points, light settings) and 46 s (36 k-points, spin-polarised) on 4 vCPUs (AMD EPYC).", "r²SCAN single point, 14 runs (11 atoms): from 18 s (270 k-points) to 80 s (270 k-points, spin-polarised) on 16 vCPUs (AMD EPYC), summing to 8.3 min.", "r²SCAN relaxation, 3 runs (11 atoms): from 29 s (120 k-points, 8 steps) to 2.5 min (270 k-points, spin-polarised, 5 steps) on 16 vCPUs (AMD EPYC), summing to 4.6 min.", "r²SCAN single point with band energies (11 atoms, 270 k-points, bands at 204 k-points, spin-polarised): 2.0 min on 16 vCPUs (AMD EPYC).", "Together these used 4.1 vCPU-hours."]}}